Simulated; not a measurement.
{"formula": "GeSi3", "space_group": "P-4m2", "property": "point defect", "of": {"defect": "Al on Ge's site"}, "method": {"name": "HSE06 supercell at one k-point, with the atoms relaxed from where r²SCAN left them after a search in PBEsol, and corrected for its size, with r²SCAN's changes of energy in a larger supercell of 96 atoms", "program": "VASP 6.6.1, with our DFT code for the band gap and the permittivities, our DFT code for the step to the valence-band top, and pydefect 0.10.1 for the correction", "known_error": "Only two deep acceptors' levels were checked, which were 0.06 and 0.13 eV deeper than measured; those tests had no larger supercell and no relaxation in the hybrid. Any check of this hybrid's levels against measurement, here or in the notes, used r²SCAN's step from the supercell's highest filled level to the valence-band top. None was repeated with the hybrid's own step, which is used here. That step is calculated in our DFT code, and is taken to be the same in VASP."}, "notes": ["Charges from +1 to −1 were calculated, in a supercell of 48 atoms whose images lie 10.3 Å apart. There, at one mean-value k-point, away from Γ, VASP relaxed six defect structures with PBEsol, and then, with r²SCAN, the best at each charge that the defect held. A relaxation stops, often at its first step in the second functional, once it is predicted to gain under 4 meV more in the first or 8 meV in the second, and that gain is counted. One that runs out of steps may have up to 50 meV left. The size correction (after Kumagai and Oba) uses a static permittivity of 12.3.", "Only the nearest neighbours are listed, so longer bonds may be left out."], "caution": "Some of these results are doubtful; see the notes after them.", "structure": {"cell": {"a": 3.885, "c": 5.493}, "sites": [["Ge", "1a", 0, 0, 0], ["Si", "1c", 0.5, 0.5, 0.5], ["Si", "2g", 0, 0.5, 0.2549]], "relaxed_in": "r²SCAN", "starting_structure": "an ordered model of a disordered alloy, made by putting other elements into a structure from the Materials Project or the Crystallography Open Database and relaxing it with the learned potential PET-OMat"}, "values": {"host_band_gap_eV": 0.93, "stable_charges": [0, -1], "transition_levels": [{"charges": "0/-1", "above_valence_band_eV": null, "below_conduction_band_eV": null}]}, "ground_state": {"method": "r²SCAN", "program": "our DFT code", "energy_above_hull_meV_per_atom": 8, "magnetic_order": "none"}, "notes_on_the_results": {"notes": ["VASP then relaxed the perfect cell and two of the defect's structures in HSE06, on the same lattice. The perfect cell's atoms hardly moved. The valence-band top is the perfect cell's highest level, moved by HSE06's own step from its k-point to the true top, and the gap of 0.9 eV is HSE06's by our DFT code. The step from the perfect cell's highest filled level to the valence-band top is 0.26 eV, by two HSE06 runs in our DFT code on r²SCAN's structures: the perfect supercell at its one k-point, and the crystal's own cell on a k-mesh. Having only one k-point shifts that level, usually downwards through the exact exchange, and counting the step from it cancels that error.", "A carrier is widely spread in the hybrid. In so small a cell its exchange with itself and the size correction then make its level too deep, so that isn't settled. In our tests such acceptors came out 0.15 to 0.35 eV deeper than measured.", "With r²SCAN, VASP also relaxed the states that are stable or nearly so in a larger supercell, of 96 atoms whose images lie 13.5 Å apart, and corrected them likewise. That changed their energies by −0.02 eV at −1. HSE06 wasn't run in that cell, and its energies at those charges are given the same changes.", "As the Fermi level rises through the gap, the defect's charge goes from 0 to −1. (0/−1) isn't settled, and came out 0.18 eV above the valence-band top and 0.74 eV below the conduction-band bottom. No positive state was found to be stable in the gap.", "Counting from the valence-band top, the study from r²SCAN's energies, in the same gap, has (0/−1) shallow, about 0.027 eV from the valence-band top by a hydrogen-like model.", "At a charge of −1, it has 4 Si at 2.41 Å, where Ge had 4 Si at 2.39 Å. At a charge of 0, with one unpaired electron and 45% of the atoms' spin on four Si, three Ge and one Al, it has 4 Si at 2.41 to 2.45 Å, where Ge had 4 Si at 2.39 Å.", "The defect's own relaxation in HSE06 gained 0.00 eV at 0 and 0.00 eV at −1. At a charge of 0 a carrier has a wide orbital, which in so small a cell gains up to 0.13 eV too much by exchange with itself, so it may be bound that much less.", "The following capture's numbers are only for information, and aren't settled, since its level isn't. At a charge of 0 the defect can capture an electron from the conduction-band bottom, which frees 0.74 eV. The atoms then move, by 0.6 amu^½ Å in mass-weighted distance, and give 0.07 eV to phonons, so the emission peaks at 0.68 eV. They relax too little within the cell for the phonons' energy to be told from noise, but by a classical estimate the band is 0.14 eV wide at half its height at 300 K. As it came, that energy is 51 meV, for a Huang–Rhys factor of 1.3, which is only for information. The two states' parabolas cross 1.7 eV up, which is the classical barrier to capture without light. Any error in HSE06's gap passes into these energies.", "The remaining notes are on the crystal's structure and ground state.", "At its size, the gap in r²SCAN is typically 20 to 40% too narrow, by our tests, and can be under half the real one."]}, "run_times": {"this_property": ["Our DFT code, r²SCAN single point (4 atoms, 108 k-points): 3 s on 4 vCPUs (AMD EPYC).", "Our DFT code, HSE06 single point with band energies (4 atoms, 245 k-points, bands at 4 k-points): 32 s on 16 vCPUs (AMD EPYC).", "Our DFT code, r²SCAN single point with band energies (4 atoms, 216 k-points, bands at 4 k-points): 5 s on 4 vCPUs (AMD EPYC).", "Our DFT code, r²SCAN DFPT Γ-point phonons, permittivity and Born charges with their ground state (4 atoms, 256 k-points, 1,372-point k-mesh for the density and further k-points of its own for the field's response): 28 s on 4 vCPUs (AMD EPYC).", "pydefect, finite-size charge corrections, 9 runs: 1 to 3 s each on 4 vCPUs (AMD EPYC), summing to 18 s.", "Our DFT code, HSE06 single point of the perfect supercell for the step to the valence-band top (48 atoms, 1 k-point): 11 s on 16 vCPUs (Intel Xeon).", "Our DFT code, HSE06 single point with band edges for the step to the valence-band top (4 atoms, 245 k-points): 5 s on 16 vCPUs (Intel Xeon).", "Its runs, timed or not, include those on the perfect crystal, and the semilocal search for the defect's structures."]}}